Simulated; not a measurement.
{"formula": "Cr2S2IBr", "space_group": "Pmm2", "property": "phonon spectrum", "method": {"name": "harmonic phonons by finite displacements in r²SCAN+rVV10", "program": "The DFT code for the forces and phonopy 4.13 for the interpolation, with our own scripts for the force constants and sums", "known_error": "In our tests of r²SCAN on magnetic insulators, mostly with a U, the highest optical frequency at Γ, without any longitudinal shift, was typically 1% from the measured one and at worst 35% (17 crystals), and the entropy, which lacks the spins' part, up to 22% too low (4)."}, "notes": ["The force constants are from frozen waves at 8 distinct wavevectors, on a superlattice that is at least 7 Å across.", "The LO–TO splitting is from Born charges and ε∞ found by perturbation theory with PBEsol+U, on the crystal as relaxed in PBEsol+U, with a U of 2.8 eV on Cr, so the longitudinal modes and the highest frequency are less sure than the rest.", "The sums over the modes are given whether or not the crystal survives to each temperature, and leave out anharmonicity, thermal expansion and the spins' part.", "An instability between the calculated wavevectors could be missed, as could a weak one to a uniform strain.", "The Debye temperature is that of a Debye spectrum with the same mean frequency, and can lie far from the usual one, which rests on the sound waves.", "The dispersion's lines are in the reciprocal axes of the conventional cell, and run from Γ up to the wave that doubles the primitive cell. A point with * is interpolated, which is least sure for the lowest branches, and can make a real mode imaginary. At ζ = 0 the longitudinal modes have their shift for that direction. On a superlattice under 10 Å across, a low mode with * can be off by half or more, as one was in our test of HfVGe. Here the interpolation may well make the lowest modes too soft.", "Wavevectors q are in the reciprocal axes of the conventional cell.", "The values leave out spin–orbit coupling.", "The remaining notes are on the crystal's structure and ground state.", "Without a U, the gap in r²SCAN+rVV10 of a compound with moments on an open d shell can be several times too narrow.", "r²SCAN+rVV10 can choose the wrong magnetic order, or give one to a crystal that really has none."], "caution": "Some of these results are doubtful; see the notes after them.", "structure": {"cell": {"a": 3.609, "b": 4.729, "c": 8.406}, "sites": [["Cr", "1a", 0, 0, 0], ["Cr", "1d", 0.5, 0.5, 0.2385], ["S", "1b", 0, 0.5, 0.05], ["S", "1c", 0.5, 0, 0.1888], ["I", "1b", 0, 0.5, 0.4758], ["Br", "1c", 0.5, 0, 0.7901]], "relaxed_in": "r²SCAN+rVV10", "starting_structure": "a calculated one, made by putting other elements into a structure from the Materials Project or the Crystallography Open Database and relaxing it with the learned potential PET-OMat"}, "values": {"has_imaginary_modes": false, "highest_frequency_cm-1": 369, "optical_frequencies_at_gamma_cm-1": [58, 84, 85, 112, 157, 185, 195, 202, 246, 295, 306, 319, 326, 344, 367], "frequencies_at_zone_boundary_cm-1": {"q = (0, 0, 1/2)": [26, 26, 33, 48, 79, 87, 104, 159, 184, 194, 208, 246, 295, 306, 320, 326, 352, 366], "q = (0, 1/2, 1/2)": [38, 41, 67, 81, 87, 91, 171, 182, 197, 216, 251, 252, 298, 301, 326, 329, 358, 360], "q = (1/2, 0, 0)": [41, 68, 100, 118, 129, 144, 152, 158, 198, 198, 243, 248, 293, 297, 308, 313, 336, 338], "q = (1/2, 0, 1/2)": [41, 68, 104, 120, 124, 141, 152, 158, 198, 200, 243, 248, 293, 296, 308, 314, 336, 338], "q = (1/2, 1/2, 1/2)": [44, 65, 106, 125, 132, 142, 199, 204, 210, 213, 264, 264, 281, 284, 309, 314, 357, 358], "q = (1/2, 1/2, 0)": [44, 66, 106, 125, 132, 142, 198, 202, 210, 213, 265, 265, 282, 284, 310, 316, 357, 358], "q = (0, 1/2, 0)": [48, 55, 67, 79, 81, 87, 171, 182, 196, 213, 252, 252, 298, 301, 327, 331, 358, 360]}, "dispersion_cm-1": {"(ζ, 0, 0)": {"ζ = 0": [0, 0, 0, 58, 84, 85, 112, 164, 187, 195, 202, 246, 295, 319, 321, 326, 344, 367], "ζ = 1/8*": [28, 33, 59, 62, 89, 98, 110, 171, 192, 193, 202, 244, 298, 320, 320, 322, 339, 364], "ζ = 1/4*": [40, 64, 68, 101, 107, 112, 121, 185, 187, 191, 221, 240, 301, 306, 322, 323, 324, 357], "ζ = 3/8*": [41, 67, 98, 106, 124, 132, 141, 173, 191, 200, 239, 243, 295, 300, 311, 318, 328, 347], "ζ = 1/2": [41, 68, 100, 118, 129, 144, 152, 158, 198, 198, 243, 248, 293, 297, 308, 313, 336, 338]}, "(0, ζ, 0)": {"ζ = 0": [0, 0, 0, 58, 85, 85, 112, 157, 185, 195, 202, 246, 295, 306, 326, 344, 354, 367], "ζ = 1/8*": [4, 24, 39, 63, 85, 103, 114, 159, 185, 195, 212, 242, 295, 305, 327, 342, 357, 367], "ζ = 1/4*": [25, 45, 48, 68, 85, 104, 160, 163, 185, 195, 230, 239, 295, 304, 327, 336, 361, 366], "ζ = 3/8*": [42, 52, 61, 72, 83, 96, 168, 183, 194, 206, 232, 255, 297, 302, 327, 332, 360, 362], "ζ = 1/2": [48, 55, 67, 79, 81, 87, 171, 182, 196, 213, 252, 252, 298, 301, 327, 331, 358, 360]}, "(0, 0, ζ)": {"ζ = 0": [0, 0, 0, 58, 84, 85, 112, 157, 185, 195, 205, 246, 295, 306, 319, 326, 348, 367], "ζ = 1/8*": [9, 10, 12, 57, 85, 85, 111, 157, 185, 195, 206, 246, 295, 306, 319, 326, 349, 367], "ζ = 1/4*": [17, 18, 23, 54, 83, 86, 108, 158, 184, 195, 206, 246, 295, 306, 320, 326, 350, 366], "ζ = 3/8*": [24, 24, 30, 50, 80, 87, 105, 159, 184, 194, 207, 246, 295, 306, 320, 326, 351, 366], "ζ = 1/2": [26, 26, 33, 48, 79, 87, 104, 159, 184, 194, 208, 246, 295, 306, 320, 326, 352, 366]}}, "density_of_states": {"bin_width_cm-1": 20, "percent_of_modes": [0, 2, 7, 6, 6, 8, 5, 2, 4, 10, 7, 5, 5, 0, 7, 11, 5, 8, 2]}, "mean_frequency_cm-1": 204, "mean_frequency_by_element_cm-1": {"Cr": 231, "S": 277, "I": 91, "Br": 116}, "debye_temperature_of_the_mean_frequency_K": 391, "widest_gap_cm-1": 16, "branch_groups": [{"branches": 12, "range_cm-1": [0, 265], "kinetic_energy_percent": {"Cr": 32, "I": 25, "Br": 25, "S": 18}}, {"branches": 6, "range_cm-1": [281, 369], "kinetic_energy_percent": {"S": 63, "Cr": 36}}], "zero_point_energy_meV_per_atom": 37.9, "vibrational_free_energy_meV_per_atom": {"50 K": 37, "100 K": 33, "200 K": 16, "298 K": -11, "600 K": -137, "1000 K": -362}, "vibrational_entropy_J_per_K_mol_atoms": {"50 K": 3.9, "100 K": 10.5, "200 K": 22.4, "298 K": 31.0, "600 K": 47.6, "1000 K": 60.1}, "isochoric_heat_capacity_J_per_K_mol_atoms": {"50 K": 6.3, "100 K": 13.3, "200 K": 20.4, "298 K": 22.7, "600 K": 24.3, "1000 K": 24.7}, "isochoric_specific_heat_at_298_K_J_per_g_K": 0.363, "mean_on_site_force_constant_N_per_m": {"Cr": 183, "S": 156, "I": 81, "Br": 79}, "rms_displacement_along_one_axis_at_298_K_Å": null, "rms_displacement_along_one_axis_at_0_K_Å": null, "rms_displacement_by_axis_at_298_K_Å": null}, "ground_state": {"method": "r²SCAN+rVV10", "program": "dft", "energy_above_hull_meV_per_atom": 9, "magnetic_order": "ferromagnetic", "kind_of_order_is_decided_in_this_method": false}, "notes_on_the_results": {"notes": ["No mode is imaginary at the wavevectors that were calculated. Between them the interpolation dips to 4i cm⁻¹ in a few modes, which is probably its own error.", "The optical frequencies at Γ are without the shift of the longitudinal modes, which takes none above the highest.", "The zone's boundary is listed only where a wave doubles the cell. The softest mode there has 33% of its kinetic energy on I, 29% on Cr, 19% on Br and 18% on S, and moves the atoms mostly along a.", "The displacements are unsettled and may be far off, and the sums at 50 to 200 K are less sure than the rest, since they rest on the longest waves, which the interpolation makes too soft.", "The forces are those of its calculated ferromagnetic order at 0 K.", "The remaining notes are on the crystal's structure and ground state.", "The magnetic order is undecided, since the lowest states are too close to rank with confidence.", "The gap depends on the order: in r²SCAN+rVV10 and on the same k-points, another state, with opposed spins and no net moment, has a gap that is 0.14 eV wider."]}, "run_times": {"this_property": ["r²SCAN+rVV10 single point (6 atoms, 384 k-points, spin-polarised): 51 s on 4 vCPUs (Intel Xeon).", "r²SCAN+rVV10 single point, 55 runs (spin-polarised): from 19 s (6 atoms, 384 k-points) to 2.8 min (12 atoms, 192 k-points) on 16 vCPUs (Intel Xeon), summing to 51 min.", "PBEsol+U single point, 13 runs (6 atoms, spin-polarised): from 6 s (40 k-points, light settings) to 25 s (320 k-points) on 4 vCPUs (Intel Xeon), summing to 2.5 min.", "PBEsol+U search for the lowest filling of the orbitals, 2 runs (6 atoms, 16 k-points, spin-polarised, light settings): 5 to 8 s each on 4 vCPUs (Intel Xeon).", "PBEsol+U relaxation (6 atoms, 126 k-points, spin-polarised, 7 steps): 32 s on 4 vCPUs (Intel Xeon).", "PBEsol+U relaxation (6 atoms, 252 k-points, spin-polarised, 4 steps): 11 s on 16 vCPUs (Intel Xeon).", "PBEsol+U single point with band energies, 2 runs (6 atoms, 252 k-points, spin-polarised): 27 s (bands at 26 k-points) and 33 s (bands at 179 k-points) on 4 vCPUs (Intel Xeon).", "PBEsol+U DFPT permittivity and Born charges with their ground state (6 atoms, 252 k-points, 760-point k-mesh for the density and further k-points of its own for the field's response, spin-polarised): 3.4 min on 16 vCPUs (Intel Xeon).", "phonopy, phonon spectrum and thermal properties from given force constants (6 atoms): 2 s on 4 vCPUs (AMD EPYC).", "phonopy, phonon density of states from given force constants (6 atoms): 2 s on 4 vCPUs (AMD EPYC).", "phonopy, phonon dispersion from given force constants (6 atoms): 2 s on 4 vCPUs (AMD EPYC).", "Together these used 15 vCPU-hours."]}}